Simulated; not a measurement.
{"formula": "Pd16S7", "space_group": "I-43m", "property": "surface energy and work function", "of": {"face": "(1 1 0)", "terminations": ["Pd, with 2 Pd at 0.11 Å beneath it as cut", "Pd4S3, with Pd at 1.47 Å beneath it as cut"]}, "method": {"name": "r²SCAN on a slab", "program": "dft", "known_error": "In our r²SCAN tests, work functions were 0.2 eV too low on average and up to 0.7 (37 faces of 16 crystals), and five elements' mean surface energies within 21% of measurement; compounds' are untested."}, "notes": ["The surface stress is rough: in our test on one face of a metal, it went from 0.8 to 1.9 N/m with the mesh and the thickness.", "The cut breaks 15.8 Pd–Pd (2.79 to 2.95 Å) and 12.3 Pd–S (2.27 to 2.50 Å) bonds per nm², for the two new faces together.", "The slab's two sides differ, so its energy and stress are their means, and any pair of numbers is in the order of the terminations.", "The slab is bare and stoichiometric. A learned potential (PET-OMat) chose its cut and starting positions, from which r²SCAN relaxed it, with its middle held. A reconstruction may have been missed, and no other thickness was tried."], "structure": {"cell": {"a": 8.986}, "sites": [["Pd", "8c", 0.1159, 0.1159, 0.1159], ["Pd", "24g", 0.1692, 0.1692, 0.4175], ["S", "6b", 0, 0.5, 0.5], ["S", "8c", 0.3438, 0.3438, 0.3438]], "relaxed_in": "r²SCAN", "starting_structure": "a measured one from the Crystallography Open Database", "slab": {"atoms": 46, "thickness_A": 12.7, "surface_cell": {"a": 7.78, "b": 7.78, "gamma": 109.5}}}, "values": {"mean_surface_energy_J_per_m2": 1.13, "work_function_eV": [4.7, 5.36], "mean_tensile_surface_stress_averaged_over_directions_N_per_m": 0.8, "outer_atoms_move_out_from_slab_middle_A": [{"Pd": -0.14}, {"Pd": {"least": -0.34, "greatest": -0.1}, "S": 0.04}]}, "ground_state": {"method": "r²SCAN", "program": "dft", "energy_above_hull_meV_per_atom": 0, "magnetic_order": "none"}, "notes_on_the_results": {"notes": ["Another cut of this face gives 1.07 J/m², as the mean of its two sides."]}, "run_times": {"this_property": ["The learned potential PET-OMat, first guess at the structure, which DFT may not use (23 atoms): 7 s on 4 vCPUs (AMD EPYC).", "The learned potential PET-OMat, screening and relaxations of candidate slabs, 4 runs: from 1.7 min (at most 112 atoms, 1 face) to 5.2 min (at most 112 atoms, 5 faces) on 16 vCPUs (AMD EPYC), summing to 13 min.", "r²SCAN relaxation in a fixed cell, 7 runs (cell with vacuum): from 63 s (46 atoms, 25 k-points, 5 steps) to 4.8 min (69 atoms, 25 k-points, 8 steps) on 16 vCPUs (AMD EPYC), summing to 20 min.", "r²SCAN single point, 11 runs: from 58 s (23 atoms, 625 k-points) to 3.9 min (46 atoms, 385 k-points) on 16 vCPUs (AMD EPYC), summing to 26 min.", "Together these used 16 vCPU-hours.", "These runs were for 7 cuts of its faces together."]}}